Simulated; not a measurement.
{"formula": "EuVO2(SeO3)2", "space_group": "P-1", "property": "magnetic ordering temperature, exchange couplings and magnons", "method": {"name": "r²SCAN+U (U = 5.4 eV on Eu) linear response, with a classical Monte Carlo", "program": "The DFT code and UppASD 6.0.2", "known_error": "Our tests had too few crystals with such spins to give its error."}, "notes": ["These values belong to the calculated collinear order, which may well not be the real one, and another order would have others.", "The spins are turned slightly, with all the electrons free to relax, and the energy is mapped on E = −Σ J e·e over pairs of unit vectors, so a positive J favours parallel spins.", "The response is on a k-mesh of 20 points, with 972 empty bands and a smearing of 0.05 eV.", "The Curie–Weiss temperature is much rougher than an ordering temperature, and can have the wrong sign where couplings compete.", "With the same couplings, quantum spins S would have mean-field and Curie–Weiss temperatures (S + 1)/S times as large as these classical ones.", "The model leaves out the spins' dipolar energy, which matters where they order at a few kelvin.", "With a U the couplings and magnons may still be too strong. Classical spins order too low, which can hide that in the temperature.", "An element's sites are numbered as they come in the structure.", "The remaining notes are on the crystal's structure and ground state.", "r²SCAN puts Eu's filled 4f levels too high, which narrows the gap of a compound of divalent Eu or closes it, and its volume can be 5% too small. It also binds trivalent Eu too weakly, by about 0.6 eV for each Eu atom beyond its usual error, in our test against measurement.", "Beside the open 4f shell of trivalent Ce, Eu or Yb, the gap in r²SCAN usually opens at the 4f levels, and was 4 to 8 times too narrow in our tests on five oxides.", "r²SCAN can choose the wrong magnetic order, or give one to a crystal that really has none."], "caution": "Some of these results are doubtful; see the notes after them.", "structure": {"cell": {"a": 6.766, "b": 7.085, "c": 13.534, "alpha": 89.16, "beta": 89.13, "gamma": 89.83}, "sites": [["Eu", "2i", 0.0765, 0.2493, 0.4315], ["Eu", "2i", 0.3765, 0.7536, 0.3631], ["V", "2i", 0.3665, 0.4658, 0.8844], ["V", "2i", 0.3892, 0.9827, 0.8833], ["Se", "2i", 0.0282, 0.2432, 0.1494], ["Se", "2i", 0.1057, 0.2419, 0.6607], ["Se", "2i", 0.2093, 0.7473, 0.0915], ["Se", "2i", 0.4518, 0.7449, 0.638], ["O", "2i", 0.0247, 0.5798, 0.396], ["O", "2i", 0.0251, 0.7545, 0.7302], ["O", "2i", 0.0339, 0.9224, 0.4008], ["O", "2i", 0.1021, 0.564, 0.8944], ["O", "2i", 0.1069, 0.9466, 0.8913], ["O", "2i", 0.2086, 0.7552, 0.2143], ["O", "2i", 0.2918, 0.746, 0.5419], ["O", "2i", 0.3011, 0.2405, 0.5804], ["O", "2i", 0.3038, 0.2507, 0.9259], ["O", "2i", 0.3613, 0.9384, 0.0594], ["O", "2i", 0.3631, 0.5554, 0.068], ["O", "2i", 0.3821, 0.0811, 0.3941], ["O", "2i", 0.3823, 0.4288, 0.3936], ["O", "2i", 0.406, 0.4316, 0.7672], ["O", "2i", 0.4254, 0.0516, 0.7694], ["O", "2i", 0.4338, 0.7499, 0.8818]], "relaxed_in": "r²SCAN", "starting_structure": "a measured one from the Crystallography Open Database"}, "values": {"curie_temperature_K": null}, "ground_state": {"method": "r²SCAN", "program": "dft", "energy_above_hull_meV_per_atom": 0, "magnetic_order": "ferromagnetic", "kind_of_order_is_decided_in_this_method": false}, "notes_on_the_results": {"notes": ["None of the figures below is given as a value, since its Eu has the moment of the trivalent ion, whose real orbital moment cancels its spin, so that the real crystal may lack the model's spins on Eu.", "In this calculation it is an insulator. Its spins are Eu1 6.00 and Eu2 6.00 μB, with what they induce around them.", "The chief couplings in meV, each with the first atom's number of such neighbours: Eu1–Eu1 +0.04 (1 at 4.09 Å), +0.05 (1 at 4.15 Å); Eu1–Eu2 +0.06 (1 at 4.11 Å), +0.10 (1 at 4.16 Å), +0.15 (1 at 4.20 Å), −0.06 (1 at 4.66 Å); Eu2–Eu2 −0.10 (2 at 7.09 Å).", "All of one atom's couplings add up to: Eu1 +0.31, Eu2 +0.09 meV. The model fades them out between 7 and 14 Å, and each sum is of the faded ones, though the chief couplings are given whole.", "Cooled in UppASD, the model ends in a spiral or canted state, 0.06 meV per spin below this order. That gain is 39.3% of the cooled state's energy. In that state the Eu1–Eu2 pairs at 4.66 Å that are parallel in this order have a mean cosine of −1.00, and the Eu2–Eu2 pairs at 7.09 Å that are parallel in this order have a mean cosine of −0.65.", "In a classical Monte Carlo (UppASD) the cooled state orders at 0.30 K, against 1.3 K in mean field. That state isn't the collinear order that was calculated. Couplings from small turns may not hold so far from the calculated order, so they suggest only that turning some spins would lower it. In one direction its order has next to no stiffness, since its layers or chains are hardly coupled or since couplings cancel, and a lone layer or chain of such spins never quite orders. So the Monte Carlo's figure is only an estimate: the temperature at which the order spreads across the finite sample that was simulated, or across one of its layers. Whether and where the real crystal orders would depend on its anisotropy and on quantum fluctuations, which are left out. The Curie–Weiss temperature is +0.77 K for these classical spins.", "In our tests this response put near neighbours' couplings up to about 4 meV too far in favour of the order that it started from. With couplings as weak as these, that can decide whether the order is stable, and raise its temperature and its magnons' energies and speeds.", "The remaining notes are on the crystal's structure and ground state.", "The crystal's relaxation began in space group P2_1/m with 48 atoms in the primitive cell, and didn't keep that symmetry.", "Its Eu has a moment of about 6 μB, which marks it as trivalent, or nearly so. The real trivalent ion has no moment in its ground state, since its orbital moment, which is left out here, cancels its spin. r²SCAN also puts its one empty majority-spin 4f level at or just above the Fermi level, which closes any real gap or makes it far too narrow.", "The magnetic order is undecided, since an order that lay near or below parallel spins in rougher runs has no final run on this structure."]}, "run_times": {"this_property": ["r²SCAN+U single point (96 atoms, 12 k-points, spin-polarised, light settings): 51 s on 16 vCPUs (Intel Xeon).", "r²SCAN+U single point with exchange couplings, with its SCF unconverged (96 atoms, 20 k-points, spin-polarised): 16 min on 32 vCPUs (Intel Xeon).", "r²SCAN+U single point with exchange couplings (96 atoms, 20 k-points, spin-polarised): 3.1 h on 32 vCPUs (Intel Xeon).", "UppASD, classical Heisenberg Monte Carlo temperature scan with the model's ground state (8 spins and 264 couplings per cell, supercells of some thousands of spins): 3.1 min on 16 vCPUs (AMD EPYC).", "Together these used 108 vCPU-hours."]}}